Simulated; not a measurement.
{"formula": "FeCo2InC", "space_group": "P4/mmm", "property": "Bader charges", "method": {"name": "r²SCAN, with Bader's analysis of the density", "program": "our DFT code", "known_error": "In our tests on over 100 crystals, our DFT code's and VASP's mean charges of an element differed by 0.01 e in the median, and by about 0.3 e at most, in perchlorates, where our DFT code's match a calculation with all the electrons."}, "notes": ["A Bader charge is not an oxidation state: in a salt it's usually smaller, and in an alloy it also counts how the atoms share the space.", "Our own script averages the atoms' charges, and gives any maximum of the density on a bond between two like atoms of a non-metal or metalloid to those atoms.", "Electrons between the atoms, as in an electride, count as an atom's unless the density has a maximum there.", "The remaining notes are on the crystal's structure and ground state.", "r²SCAN puts the magnetic metals Cr, Fe and Co too low in energy beside many of their compounds, so one that has been made can seem unstable, most of all where that element is among its competing phases.", "r²SCAN can give a metal moments that are too large, or that the real one lacks, and can choose the wrong order."], "structure": {"cell": {"a": 3.866, "c": 3.832}, "sites": [["Fe", "1a", 0, 0, 0], ["Co", "2e", 0, 0.5, 0.5], ["In", "1c", 0.5, 0.5, 0], ["C", "1b", 0, 0, 0.5]], "relaxed_in": "r²SCAN", "starting_structure": "a calculated one from the Alexandria database"}, "values": {"mean_charges_e": {"Fe": 0.5, "Co": 0.2, "In": 0.4, "C": -1.29}, "mean_basin_volumes_Å3": {"Fe": 10.6, "Co": 11.1, "In": 15.8, "C": 8.7}}, "ground_state": {"method": "r²SCAN", "program": "our DFT code", "energy_above_hull_meV_per_atom": 222, "magnetic_order": "ferromagnetic"}, "run_times": {"this_property": ["Our DFT code, r²SCAN single point with Bader charges (5 atoms, 2,000 k-points, spin-polarised): 60 s on 4 vCPUs (AMD EPYC)."]}}